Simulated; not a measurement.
{"material": "amorphous SiO₂/largely crystalline HfO₂ with an oxide layer of 75% La and 25% B", "family": "dipole layers between amorphous silica and largely crystalline hafnia", "design": {"dopant": "B", "codopant": "La", "share": 75}, "added_cations_1e14_per_cm2": {"B": 1.81, "La": 5.44}, "method": "Learned potentials made this structure. NEP89 quenched the two films, and PET-MAD relaxed them, and then, with every mass set to 25 u, melted the middle of the stack at 5000 K, held it at 3200 K for 4.5 ps, cooled it to 1400 K in 9 ps and then to 100 K, and relaxed it. r²SCAN at 500 eV (PAW, Γ point, dipole correction) then relaxed it for up to 12 steps, towards 0.12 eV/Å. Atoms tagged 0 stayed where the potentials put them, and those tagged 2 moved as one body. The undoped stacks' and crystalline oxides' values were calculated beforehand in the DFT code, with the same PAW files. A threshold shift is the vacuum step of a blank, which is the same stack with a layer of HfO₂, less this stack's.", "check_against_measurements": "This method missed its check: for six elements, differences between mean shifts were 0.32 V off, where 0.25 was allowed and predicting no change gives 0.44. That supports a large change's direction, and not its size. The other quantities are unchecked.", "limits": "There is no silicon channel, gate metal or fixed charge, and the layer was put at the interface by hand. The potentials have no explicit long-range electrostatics. PET-MAD's energies favour large dipoles more than r²SCAN's do, so it probably exaggerates differences between layers. The slab's free faces can set its gap. The melt's height is fixed by an assumed volume for each oxide, which the added thickness mostly repeats.", "note": "This is one small glass. Its step scatters from glass to glass by 0.6 to 1.2 V, depending on the layer, so only the mean of many is a prediction. A state's shares are as the DFT code divides it among the atoms, and another division would give other shares.", "zero_of_the_shifts": "The blank only adds HfO₂ to HfO₂, which should shift nothing, yet its vacuum step lies 0.26 ± 0.05 V from that of the stack with no layer, for an unknown cause. So the zero of these shifts is unsure by about that much, and those from the blank were mostly more negative than the measured ones.", "threshold_shift_of_all_cells_V": {"mean": -0.609, "standard_error": 0.068, "cells": 127, "mean_from_the_stack_with_no_layer": -0.345}, "r2SCAN": {"vacuum_step_hafnia_less_silica_eV": -1.972, "slab_gap_eV": 4.147, "highest_filled_state_shares": {"O": 0.95, "Si": 0.03, "Hf": 0.0, "B": 0.0, "La": 0.03}, "lowest_empty_state_shares": {"O": 0.42, "Si": 0.0, "Hf": 0.55, "B": 0.0, "La": 0.03}, "threshold_shift_V": 0.131, "largest_force_left_eV_per_angstrom": 0.069, "dopants": {"B": {"effective_coordination_number": 2.97, "oxygen_bond_angstrom": 1.371, "share_of_its_oxygens_on_Si": 0.33, "share_of_its_oxygens_on_Hf": 0.17}, "La": {"effective_coordination_number": 4.83, "oxygen_bond_angstrom": 2.374, "share_of_its_oxygens_on_Si": 0.36, "share_of_its_oxygens_on_Hf": 0.56}}, "Si_O_Si_bridges": 42, "oxygens_on_one_Si": 12, "O_O_bonds": 0}, "structure_from_the_learned_potentials": {"cell_angstrom": [10.5, 10.5, 30.0], "elements": "O Si O Si O O Si Si O Si O Si O O O O Si O O O O Si Si O O O Si O O O O O Si O O O O Si O O O O Si O O Si Si Si O O O Si O O Si O O O O O O Si Si O O O O O Si Si Si Si O Hf O O Hf O O O Hf Hf O O O Hf O Hf O Hf O O Hf O O O O Hf O O O O O Hf Hf O O Hf Hf O O Hf Hf O Hf O O Hf O O O O O O O O Hf O Hf O Hf O O O O O O Hf O O O Hf Hf Hf B B O O O O O O La La La O La O La O O O La O", "tags": "00111000011111000101011110011001010101110110101111110011011000000000001111222222211212111121222212111111212122222222212111122221112212121111211111111111111111111111", "positions_angstrom": [[10.264, 2.8, 5.704], [2.263, 7.018, 7.249], [6.769, 4.591, 16.032], [9.175, 2.77, 14.39], [5.098, 8.219, 13.005], [3.798, 2.827, 8.494], [10.419, 5.594, 7.744], [8.931, 3.667, 6.213], [3.517, 6.931, 6.246], [5.494, 6.752, 13.449], [6.089, 1.959, 9.847], [4.509, 2.478, 9.913], [8.014, 4.331, 11.702], [3.784, 8.431, 10.74], [2.628, 7.058, 8.829], [5.298, 7.05, 8.07], [6.586, 6.3, 8.662], [3.252, 2.575, 17.848], [7.691, 7.498, 8.727], [8.868, 6.722, 10.942], [1.378, 5.684, 7.066], [3.596, 2.37, 16.265], [4.48, 9.273, 11.956], [9.164, 2.505, 10.206], [0.594, 0.258, 11.314], [4.754, 1.205, 6.552], [3.985, 2.627, 6.889], [10.322, 1.891, 15.13], [5.684, 3.485, 13.65], [5.816, 10.239, 8.523], [1.142, 0.468, 6.335], [3.503, 10.246, 12.735], [9.658, 3.0, 8.775], [3.044, 3.483, 13.264], [2.437, 2.69, 6.341], [2.873, 3.719, 15.608], [10.167, 6.987, 8.521], [7.546, 5.834, 11.439], [4.432, 3.542, 11.114], [5.817, 9.954, 11.227], [7.506, 3.908, 5.427], [1.149, 8.237, 10.769], [5.532, 0.403, 9.966], [3.308, 9.922, 7.645], [2.73, 1.134, 15.733], [5.055, 7.336, 6.482], [0.45, 9.644, 10.214], [9.065, 7.616, 9.54], [6.463, 5.827, 10.217], [9.199, 2.256, 12.835], [9.403, 9.122, 9.952], [4.485, 4.006, 12.659], [1.452, 8.335, 6.741], [1.031, 9.946, 8.741], [2.56, 7.436, 10.394], [3.968, 0.953, 10.202], [5.306, 8.948, 6.259], [2.396, 6.147, 11.311], [7.009, 6.462, 12.844], [5.923, 6.235, 5.617], [10.247, 4.506, 8.927], [1.723, 9.815, 7.32], [6.281, 4.722, 6.188], [6.855, 5.044, 7.678], [4.933, 3.802, 6.26], [8.547, 2.899, 7.596], [9.44, 5.187, 6.523], [0.447, 2.175, 8.19], [0.943, 2.064, 6.62], [4.836, 10.209, 7.217], [6.329, 3.257, 15.153], [9.304, 3.318, 11.611], [4.117, 7.738, 20.704], [0.68, 9.075, 19.132], [0.621, 6.308, 24.51], [0.616, 8.75, 24.571], [9.371, 2.362, 24.148], [2.367, 6.357, 22.551], [4.117, 6.307, 24.508], [2.368, 1.11, 22.567], [2.367, 7.603, 24.14], [4.284, 3.976, 19.012], [1.931, 5.369, 14.328], [9.367, 9.082, 22.758], [9.639, 7.841, 18.754], [5.87, 2.362, 24.149], [7.539, 7.714, 20.357], [5.877, 1.263, 20.39], [7.621, 2.454, 20.854], [2.379, 6.524, 20.44], [5.865, 6.361, 22.55], [9.687, 0.06, 18.741], [0.62, 4.945, 23.033], [2.368, 3.828, 22.751], [7.619, 8.75, 24.573], [0.618, 3.507, 24.567], [2.415, 10.41, 18.925], [9.368, 7.606, 24.141], [5.986, 2.745, 18.918], [0.598, 10.447, 20.905], [7.575, 7.303, 16.842], [4.208, 5.198, 17.344], [5.635, 10.417, 18.861], [9.334, 6.683, 20.427], [4.118, 10.197, 23.049], [0.696, 7.708, 20.696], [9.371, 6.358, 22.554], [0.371, 4.11, 19.108], [7.619, 10.198, 23.051], [5.87, 3.833, 22.754], [7.62, 1.065, 24.526], [2.369, 2.36, 24.149], [0.618, 10.197, 23.05], [9.372, 3.828, 22.749], [7.622, 4.944, 23.03], [0.622, 1.063, 24.526], [4.116, 8.748, 24.569], [9.329, 1.205, 20.391], [4.12, 1.062, 24.524], [4.141, 10.393, 20.93], [4.024, 2.432, 20.474], [2.284, 4.994, 19.074], [9.222, 2.718, 18.872], [5.869, 9.086, 22.761], [7.622, 3.507, 24.564], [5.869, 1.114, 22.567], [5.868, 7.604, 24.14], [9.138, 5.273, 18.919], [4.073, 9.138, 19.238], [7.603, 5.232, 20.972], [4.118, 4.944, 23.032], [2.367, 9.083, 22.758], [7.678, 10.496, 20.745], [9.369, 1.109, 22.568], [0.484, 5.196, 20.869], [7.616, 6.31, 24.504], [5.186, 2.419, 15.962], [2.449, 1.203, 20.5], [0.937, 2.344, 19.896], [2.41, 7.792, 18.738], [4.118, 3.505, 24.565], [7.614, 3.854, 19.455], [5.863, 6.272, 16.891], [5.859, 6.611, 20.429], [0.618, 8.706, 15.729], [2.572, 4.194, 14.357], [0.517, 4.424, 17.158], [5.398, 7.743, 18.441], [0.149, 4.161, 11.748], [0.746, 9.35, 16.976], [6.148, 5.273, 18.887], [4.582, 5.605, 12.763], [1.572, 0.67, 13.309], [0.584, 6.151, 12.53], [7.65, 9.081, 18.432], [0.346, 7.328, 15.753], [2.2, 5.976, 16.677], [5.269, 6.726, 15.053], [9.184, 5.728, 16.273], [4.208, 5.184, 20.788], [0.786, 9.384, 14.584], [7.697, 2.403, 15.023], [0.772, 1.25, 17.032], [9.419, 4.368, 14.478]]}, "structure_after_r2SCAN": {"cell_angstrom": [10.5, 10.5, 30.0], "elements": "O Si O Si O O Si Si O Si O Si O O O O Si O O O O Si Si O O O Si O O O O O Si O O O O Si O O O O Si O O Si Si Si O O O Si O O Si O O O O O O Si Si O O O O O Si Si Si Si O Hf O O Hf O O O Hf Hf O O O Hf O Hf O Hf O O Hf O O O O Hf O O O O O Hf Hf O O Hf Hf O O Hf Hf O Hf O O Hf O O O O O O O O Hf O Hf O Hf O O O O O O Hf O O O Hf Hf Hf B B O O O O O O La La La O La O La O O O La O", "tags": "00111000011111000101011110011001010101110110101111110011011000000000001111222222211212111121222212111111212122222222212111122221112212121111211111111111111111111111", "positions_angstrom": [[10.264, 2.8, 5.704], [2.263, 7.018, 7.249], [6.754, 4.267, 16.002], [9.044, 2.462, 14.304], [5.165, 8.12, 13.068], [3.798, 2.827, 8.494], [10.419, 5.594, 7.744], [8.931, 3.667, 6.213], [3.517, 6.931, 6.246], [5.493, 6.607, 13.435], [6.082, 1.898, 9.891], [4.509, 2.428, 9.889], [8.207, 4.311, 11.661], [3.84, 8.173, 10.822], [2.628, 7.058, 8.829], [5.298, 7.05, 8.07], [6.586, 6.3, 8.662], [3.178, 2.174, 17.732], [7.691, 7.498, 8.727], [8.878, 6.698, 10.935], [1.378, 5.684, 7.066], [3.487, 2.07, 16.142], [4.499, 9.108, 11.975], [9.126, 2.407, 10.146], [0.553, 0.279, 11.258], [4.754, 1.205, 6.552], [3.985, 2.627, 6.889], [10.268, 1.644, 14.968], [5.726, 3.38, 13.573], [5.816, 10.239, 8.523], [1.142, 0.468, 6.335], [3.463, 10.069, 12.698], [9.658, 3.0, 8.775], [3.112, 3.268, 13.234], [2.437, 2.69, 6.341], [2.692, 3.398, 15.548], [10.167, 6.987, 8.521], [7.589, 5.759, 11.411], [4.423, 3.511, 11.065], [5.774, 9.859, 11.221], [7.506, 3.908, 5.427], [1.191, 8.26, 10.78], [5.509, 0.347, 9.986], [3.308, 9.922, 7.645], [2.714, 0.813, 15.529], [5.055, 7.336, 6.482], [0.45, 9.617, 10.197], [9.064, 7.604, 9.539], [6.498, 5.766, 10.206], [8.902, 1.992, 12.745], [9.407, 9.101, 9.962], [4.501, 3.908, 12.616], [1.452, 8.335, 6.741], [1.031, 9.946, 8.741], [2.516, 7.346, 10.408], [3.945, 0.912, 10.188], [5.306, 8.948, 6.259], [2.241, 6.014, 11.237], [7.005, 6.296, 12.836], [5.923, 6.235, 5.617], [10.247, 4.506, 8.927], [1.723, 9.815, 7.32], [6.281, 4.722, 6.188], [6.855, 5.044, 7.678], [4.933, 3.802, 6.26], [8.547, 2.899, 7.596], [9.44, 5.187, 6.523], [0.447, 2.175, 8.19], [0.943, 2.064, 6.62], [4.836, 10.209, 7.217], [6.278, 2.992, 15.075], [9.294, 3.073, 11.608], [4.1, 7.265, 20.652], [0.666, 8.557, 19.055], [0.602, 5.799, 24.382], [0.596, 8.24, 24.443], [9.351, 1.852, 24.02], [2.347, 5.848, 22.423], [4.097, 5.797, 24.38], [2.348, 0.6, 22.439], [2.347, 7.094, 24.012], [4.245, 3.541, 18.877], [2.002, 5.159, 14.244], [9.348, 8.573, 22.63], [9.606, 7.359, 18.665], [5.85, 1.852, 24.021], [7.516, 7.226, 20.283], [5.851, 0.817, 20.266], [7.629, 1.973, 20.694], [2.37, 6.028, 20.346], [5.845, 5.852, 22.422], [9.71, -0.43, 18.578], [0.6, 4.435, 22.905], [2.348, 3.318, 22.624], [7.599, 8.24, 24.445], [0.599, 2.997, 24.44], [2.378, 9.94, 18.797], [9.348, 7.096, 24.013], [5.947, 2.288, 18.8], [0.575, 9.944, 20.778], [7.522, 6.949, 16.785], [4.135, 4.847, 17.241], [5.589, 9.972, 18.774], [9.295, 6.184, 20.314], [4.098, 9.687, 22.921], [0.675, 7.209, 20.606], [9.351, 5.848, 22.426], [0.349, 3.654, 18.952], [7.6, 9.688, 22.923], [5.85, 3.323, 22.626], [7.6, 0.555, 24.398], [2.349, 1.85, 24.021], [0.598, 9.687, 22.922], [9.352, 3.318, 22.622], [7.602, 4.434, 22.902], [0.602, 0.553, 24.398], [4.097, 8.239, 24.441], [9.354, 0.748, 20.231], [4.1, 0.553, 24.397], [4.098, 9.931, 20.827], [3.982, 1.964, 20.327], [2.275, 4.509, 18.999], [9.226, 2.252, 18.703], [5.85, 8.577, 22.634], [7.602, 2.997, 24.436], [5.849, 0.604, 22.439], [5.848, 7.095, 24.012], [9.098, 4.799, 18.799], [4.045, 8.676, 19.186], [7.576, 4.725, 20.846], [4.098, 4.434, 22.904], [2.348, 8.573, 22.63], [7.676, 10.02, 20.599], [9.349, 0.599, 22.44], [0.437, 4.696, 20.729], [7.597, 5.8, 24.376], [5.069, 2.189, 15.812], [2.399, 0.754, 20.361], [0.852, 1.914, 19.925], [2.422, 7.313, 18.694], [4.098, 2.996, 24.437], [7.596, 3.376, 19.298], [5.823, 5.903, 16.836], [5.837, 6.136, 20.323], [0.533, 8.322, 15.526], [2.566, 3.952, 14.308], [0.491, 4.3, 17.069], [5.381, 7.301, 18.408], [0.259, 3.654, 11.891], [0.854, 8.523, 16.89], [6.113, 4.814, 18.766], [4.541, 5.51, 12.715], [1.605, 0.676, 13.148], [0.496, 5.792, 12.516], [7.606, 8.663, 18.381], [0.222, 7.036, 15.133], [2.168, 5.754, 16.598], [5.24, 6.471, 15.03], [9.146, 5.458, 16.157], [4.198, 4.702, 20.678], [0.6, 9.439, 14.755], [7.6, 2.061, 14.997], [0.702, 0.466, 16.659], [9.276, 4.063, 14.39]]}, "run_times": ["melt and quench of 2 cells with the learned potential PET-MAD, 64 runs (164 atoms): 2,073 to 5,187 s each on 4 vCPUs (AMD EPYC, Intel Xeon).", "r²SCAN relaxation, 127 runs (164 atoms): 141 to 1,256 s each on 16 vCPUs (AMD EPYC, Intel Xeon).", "HSE06 single point, 4 runs (164 atoms): 614 to 1,033 s each on 16 vCPUs (Intel Xeon)."]}